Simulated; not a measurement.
{"formula": "CsW(PO4)2", "space_group": "C2/m", "property": "orbital make-up of the electronic states", "method": {"name": "r²SCAN+U (U = 3 eV on W), with Löwdin's projections of the states", "program": "our DFT code", "known_error": "In our tests on eleven compounds of Cr to Ni, VASP's U, which acts on other orbitals than our DFT code's, gave the d states 1 to 9 points more of the valence edge, in one made the lowest empty state another band's, and moved the d states' centre up by up to 0.4 eV and the anion's p down by up to 0.6 in the five where those were compared, while another choice of orbitals often changes a share by 10 to 60% of itself."}, "notes": ["Our DFT code projects the states on free atoms' orbitals, made orthogonal by Löwdin's method, and our own script averages over energy, so counts and shares are approximate.", "A shell's centre is the mean energy of the middle 80% of its filled states, over all its element's atoms, and its marks are the means around their 10% and 90% points. Its count includes its share of the bonds, so a formally empty shell has one too.", "What a shell has below the lowest energy that is counted, as in the 2s bands of N, O and F, is left out, so its count can be short.", "Energies are from the valence-band top, and states are counted down to −12 eV, or −17 for Cs 5p. A shell may have gaps between its marks, so its centre is a mean and needn't be a level. Weight in a distant band can pull a mark far out, and the centre too.", "The U lowers the filled states of the shell that it acts on and raises the empty ones, so these figures depend on its size.", "The shares of the highest filled and the lowest empty state are means over any states that are degenerate with them. Those within 0.3 eV can differ, since a flatter band nearby can outweigh that state.", "The rest of the states lies in shells that aren't named, such as most elements' outer s, or in no orbital, as between the atoms. Most metals' empty p shells aren't projected on, so their neighbours' counts and shares take in part of that weight.", "The empty d shell of Cs isn't projected on, so the other atoms' shares take in part of that weight.", "These states are calculated without spin–orbit coupling, which would split Cs 5p and W 5d.", "The remaining notes are on the crystal's structure and ground state.", "The gap in r²SCAN+U may be too narrow, but a U on Mo or W can also open a gap in a crystal that is really a metal.", "The magnetic orders were compared without spin–orbit coupling, which is strong on W, and can change which is lowest.", "r²SCAN+U can choose the wrong magnetic order, or give one to a crystal that really has none.", "A U can give moments to a compound with one d electron that really has none, as it does the metal SrVO₃, and VO₂, whose ions really pair."], "caution": "The crystal's structure or ground state is in some doubt; see the notes after the results.", "values": {"filled_shells": {"Cs 5p": {"electrons_per_atom": 6.0, "centre_eV": -6.46, "lower_mark_eV": -6.8, "upper_mark_eV": -5.4}, "W 5d": {"electrons_per_atom": 3.2, "centre_eV": -5.31, "lower_mark_eV": -9.5, "upper_mark_eV": -0.2}, "P 3p": {"electrons_per_atom": 1.1, "centre_eV": -6.32, "lower_mark_eV": -8.8, "upper_mark_eV": -2.8}, "O 2p": {"electrons_per_atom": 5.0, "centre_eV": -4.19, "lower_mark_eV": -8.2, "upper_mark_eV": -1.7}}, "shares_within_0.3_eV_of_the_valence_band_top_percent": {"W 5d": 52, "O 2p": 41, "P 3p": 2, "the rest": 5}, "shares_within_0.3_eV_of_the_conduction_band_bottom_percent": {"W 5d": 70, "O 2p": 22, "P 3p": 3, "the rest": 5}, "shares_of_the_highest_filled_state_percent": {"W 5d": 52, "O 2p": 42, "P 3p": 2, "the rest": 5}, "shares_of_the_lowest_empty_state_percent": {"W 5d": 72, "O 2p": 16, "P 3p": 6, "the rest": 6}}, "structure": {"cell": {"a": 8.438, "b": 5.277, "c": 8.765, "beta": 95.24}, "sites": [["Cs", "2a", 0, 0, 0], ["W", "2c", 0, 0, 0.5], ["P", "4i", 0.3666, 0, 0.6829], ["O", "4i", 0.2297, 0, 0.5512], ["O", "4i", 0.3173, 0, 0.8402], ["O", "8j", 0.0282, 0.2644, 0.3476]], "relaxed_in": "r²SCAN+U (U = 3 eV on W)", "starting_structure": "a calculated one, made by putting other elements into a structure from the Materials Project or the Crystallography Open Database and relaxing it with the learned potential PET-OMat"}, "ground_state": {"method": "r²SCAN+U", "program": "our DFT code", "energy_above_hull_meV_per_atom": 0, "magnetic_order": "antiferromagnetic"}, "notes_on_the_results": {"notes": ["The highest energy at which Cs 5p holds most of the states is −6.30 eV, with no empty range between that and the next filled states.", "The remaining notes are on the crystal's structure and ground state.", "The electrons with a U may settle in several states, and this is the lowest that a search found in this cell."]}, "run_times": {"this_property": ["Our DFT code, r²SCAN+U single point with density of states (24 atoms, 45 k-points, 539-point k-mesh for the density of states, spin-polarised): 95 s on 16 vCPUs (AMD EPYC)."]}}